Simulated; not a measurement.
{"formula": "ZnSnAs2", "space_group": "I-42d", "property": "the elastic constants, and the bulk, shear and Young's moduli", "method": {"name": "small strains, starting from the crystal as relaxed in vdW-DF2", "program": "VASP 6.6.1", "run_in": "vdW-DF2", "as_run": ["VASP strained the relaxed crystal, in vdW-DF2."], "in_general": "The cell is strained slightly along each independent direction, its atoms are relaxed, and the elastic constants are read from the stresses, in the ground state's own method and magnetic order. The moduli are Hill's means for a dense polycrystal at 0 K. They say how a perfect crystal gives at first, and nothing of when it yields or breaks. Our DFT code, VASP or ABINIT gives the forces and stresses, and our own scripts fit the constants to them. Outside our DFT code they also relax the atoms, and they correct VASP's stress for its cutoff."}, "notes": ["VASP strained the relaxed crystal, in vdW-DF2."], "structure": {"cell": {"a": 6.123, "c": 12.307}, "sites": [["Zn", "4a", 0, 0, 0], ["Sn", "4b", 0, 0, 0.5], ["As", "8d", 0.2272, 0.25, 0.125]], "relaxed_in": "vdW-DF2", "starting_structure": "a measured one from the Crystallography Open Database"}, "values": {"bulk_modulus_in_GPa": 41, "shear_modulus_in_GPa": 25, "Young's_modulus_in_GPa": 63}, "notes_on_the_results": {"notes": ["Elastic constants in GPa (atoms relaxed under strains of about 2%, x along a and y in the plane of a and b): C₁₁ = 63.1, C₁₂ = 29.6, C₁₃ = 29.4, C₃₃ = 64.7, C₄₄ = 32.6, C₆₆ = 32.6.", "A polycrystal, by Hill's mean: bulk modulus 40.8 GPa, shear modulus 25.2 GPa, Young's modulus 62.6 GPa, Poisson's ratio 0.24."]}, "run_times": {"this_calculation": ["The learned potential PET-OMat, finite-difference Hessian to precondition DFT's relaxation, 4 runs (8 atoms): 7 to 8 s each on 4 vCPUs (Intel Xeon), summing to 30 s.", "VASP, vdW-DF2 relaxation in a fixed cell for the elastic constants, 4 runs (8 atoms, 11×11×11 k-mesh, 3 steps): 15 to 33 min each on 16 vCPUs, summing to 95 min.", "Together these used 25 vCPU-hours."]}}